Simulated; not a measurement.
{"formula": "LaMgRuIn3", "space_group": "Pmma", "property": "optical response and colour of a metal", "method": {"name": "r²SCAN", "program": "dft", "known_error": "In our tests on 21 metals, its reflectance near 633 nm missed the measured one by 4 percentage points in the median, but by 19 to 28 in copper, TiN and AuAl₂, and in an earlier test by 38 in VN."}, "notes": ["The spectrum is that of independent particles, without local fields or spin–orbit coupling. The free electrons' damping isn't calculated, but taken as 0.1 eV. The transitions between bands are smeared by 0.1 eV, and their lifetimes, which would smooth peaks and dips, are left out.", "A reflectance is a flat surface's at normal incidence, and the colour is that of its mirror reflection in daylight. They and ε are means over polarisations. The film is free-standing and has that mean ε, and the sunlight is AM1.5G. The sphere is far smaller than the wavelength, and a value for a range is a mean over photon energy.", "r²SCAN misplaces the f levels of La, so the transitions from or to them are unreliable.", "The lowest plasmon is taken as the first energy at which ε₁ rises through zero with an ε₂ under 2, or under 5 if that zero is sharp. The strongest peak of energy loss can lie far higher. Over 8 eV ε₁ often grazes zero, so the plasmon can be many eV wide, and another zero could have counted. Its energy hasn't been tested against measurement."], "structure": {"cell": {"a": 8.561, "b": 4.449, "c": 7.208}, "sites": [["La", "2e", 0.25, 0, 0.4138], ["Mg", "2a", 0, 0, 0], ["Ru", "2e", 0.25, 0, 0.775], ["In", "2f", 0.25, 0.5, 0.0474], ["In", "4j", 0.0516, 0.5, 0.7022]], "relaxed_in": "r²SCAN", "starting_structure": "a guess, made by putting other elements into another crystal's structure, and relaxing or resizing it with learned potentials"}, "values": {"unscreened_plasma_energy_of_free_electrons_eV": 3.86, "least_unscreened_plasma_energy_over_polarisations_eV": 3.23, "polarisation_of_plasmon_and_onset": "along c", "lowest_plasmon_eV": 12.96, "interband_onset_eV": null, "reflectance_percent": {"450 nm": 53, "550 nm": 54, "633 nm": 56, "650 nm": 56}, "permittivity_at_633_nm": {"ε1": 2.1, "ε2": 25}, "interband_ε2": {"0.5 eV": 38, "0.75 eV": 22, "1 eV": 19, "1.25 eV": 20, "1.5 eV": 25, "2 eV": 25, "3 eV": 15, "5 eV": 7.0}, "colour_CIELAB": {"L*": 79, "a*": 0, "b*": 2, "C*": 2}, "sunlight_absorbed_by_an_opaque_piece_percent": 45, "daylight_through_a_10_nm_film_percent": 20, "width_of_hyperbolic_range_eV": 0.0, "absorption_of_a_small_sphere_in_water_um2_per_um3": {"400 to 700 nm": 14, "700 to 1350 nm": 5.0}, "mean_interband_ε2_from_800_to_2500_nm": 23}, "ground_state": {"method": "r²SCAN", "program": "dft", "energy_above_hull_meV_per_atom": 0, "magnetic_order": "none"}, "notes_on_the_results": {"notes": ["The free electrons' plasma energy is 3.86 eV (3.2 along a, 3.8 along b and 4.4 along c). The plasmon is given for light polarised along c, where the crystal conducts best. That polarisation's ε₁ first rises through zero at 1.08 eV, but with an ε₂ of 30 that is too damped to count as a plasmon. The lowest zero that is sharp, or has little loss, is the plasmon at 12.96 eV.", "Up to 8 eV, the mean ε₂ of the transitions between bands has a local peak of 26 at 1.8 eV. For light polarised along c, the ε₂ of the transitions between bands is already over 1 at 0.3 eV, the lowest energy that is looked at, so no onset is given. A clear window, in which it stays under 1 just above the plasmon, is looked for only where the plasmon lies under 5 eV.", "At 633 nm, by axis, ε is 5.9 + 28i along a, 2.6 + 21i along b and −2.3 + 27i along c. Depending on the polarisation, it reflects 56% along a, 53% along b and 60% along c, a contrast of 7 points.", "The absorption of a small sphere of it in water has no strong, clear peak between 0.5 and 5 eV, but rises to 75 μm² per μm³ by 5 eV. The sphere's plasmon needs ε₁ near −3.5 and a small ε₂.", "From 1.66 eV to 2.75 eV, ε₁ is negative for one polarisation and positive for another, and that is the widest of several such stretches. But to count as hyperbolic it has to be larger in size than ε₂ in both, and no such range is 0.05 eV wide. Within that stretch it comes nearest at 2.36 eV, where ε is −0.61 + 19i along a, 3.3 + 17i along b and −5.1 + 25i along c."]}, "run_times": {"this_property": ["r²SCAN single point with independent-particle optics (12 atoms, 224 k-points, 112-point k-mesh for the optics, 190 bands, k·p interpolation between the k-points): 3.2 min on 4 vCPUs (AMD EPYC)."]}}